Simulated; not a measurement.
{"property": "capture of carriers at a defect's level", "host": "zinc-blende GaP", "formula": "GaP", "space_group": "F-43m", "defect": "a vacancy of P", "symbol": "v_P", "level": "(+2/+1)", "series": ["Capture at the levels of v_P in zinc-blende GaP", "Capture at the (+2/+1) level of v_P in zinc-blende GaP, alone and with a neighbouring defect", "Capture at the (+2/+1) level of defects on a site of P in zinc-blende GaP", "Capture at the (+2/+1) level of a vacancy on an anion's site, in several hosts"], "method": "Every value is calculated by DFT, and not measured, in our plane-wave PAW DFT code. Each is under its method's name: the screened hybrid HSE06; DD-r²SCAN, which is r²SCAN with a share of 1/ε∞ = 0.107 of unscreened exact exchange; the middle-range hybrid HISS; or plain r²SCAN, whose gap is too narrow. The cell has 216 sites, on r²SCAN's lattice, with one mean-value k-point and smooth cutoffs centred on 300 eV (HSE06 and HISS) and 360 eV (DD-r²SCAN and r²SCAN). Each charge's start came from a search of many sites, shapes and spins in r²SCAN and HSE06, on an earlier build. HSE06 relaxed those starts. To find two states that a downhill path joins, one charge's structure is then given the other charge and relaxed. Each method relaxed both states at those spins, and followed each along the line through the minima, with closed shells kept unpolarised. Lower electronic states were searched for at both minima's structures, and not at the other points. The points take a looser SCF tolerance than the default, which moved a test's energy by under 0.2 meV. Where the carrier leaves its orbital on the defect, the difference of the two curves is extended as a straight line. Levels have Kumagai and Oba's correction (Phys. Rev. B 89, 195205), and count from that method's own band edges. The ions beyond the cell are added, as a second vibration that a point charge displaces, to the relaxation energies, Huang–Rhys factors, light, barriers and cross-sections. Cross-sections follow Alkauskas, Yan and Van de Walle (Phys. Rev. B 90, 075202), on each method's anharmonic curves. All take HSE06's electron–phonon coupling with the bands within 26 meV of the edge, uncorrected for the cell's charge, and a point charge's Sommerfeld factor at HSE06's harmonic mean mass. That analysis is by our own code. There is no spin–orbit coupling, dispersion term, vibrational entropy or narrowing of the gap by vibrations.", "lab_check": {"result": "This kind missed most of the marks that were set before it was compared with measurements. Only its levels passed. The figures are HSE06's, mostly for Si, Ge and GaN, and no gate oxide or silicon nitride was checked.", "levels": "Passed in HSE06 and DD-r²SCAN, and missed in the other two. 55 of 57 were found, and missed by 0.13 eV on average (10% of the gap), and by up to 0.67. DD-r²SCAN's missed by 0.13, HISS's by 0.18 and r²SCAN's by 0.28. Differences within a host missed by 0.14 eV, which is 90% of their mean size, though those over 0.2 eV had the right sign in 93% of pairs. The only three in oxides (Ga₂O₃ and ZnO) were all about 0.4 eV too shallow (34 to 71% of their depth). HSE06's gaps of GaN and AlN are 8% too narrow, and the other hybrids' 5 to 16% too wide. Oxides' gaps may be further off.", "relaxation_energies": "Missed. 20 were too large by 0.17 eV on average (53% of the measured mean), as an offset and not a factor, and the other hybrids' were larger still. In GaN about 0.07 eV of that comes from how the measured ones are defined. Changes within a host were good to 28%, and those over 0.1 eV had the right sign in 96% of pairs. Ten phonon energies were 37% too low, largely as they leave out the ions beyond the cell.", "light": "Missed. All 16 energies were too low, by 0.45 eV on average (17%; DD-r²SCAN's missed by 12% and HISS's by 11%) and by up to 1.3 in ZnO, though changes over 0.2 eV within a host all had the right sign. Ten widths in GaN were within 11% on average, but their order was unreliable.", "cross_sections": "Missed badly. 30 of 44 got a value. The 16 that release under three times their relaxation energy were off by a median factor of 10, and by up to 10⁵. The other 14 were off by a median factor of about 6,000, and by up to 10¹⁰ or more, nearly all too low, as were all 7 at attractive centres.", "barriers": "Missed. The cross-sections' own had a value for only 11, which missed by 0.02 eV on average, or as much as their size. Of the 16 classical barriers on the curves, 8 were under 0.1 eV, and the rest were 0.12 to 2.3 eV. So a high barrier or a small cross-section here doesn't show that the real capture is slow."}, "known_error": "A random sample, of 69 levels of 25 defects, was repeated in HSE06 in a cell about twice as large, at one k-point. In gaps over 2 eV the levels moved by 0.3% of the gap on average, the relaxation energies by 1.5% of their mean and the barriers by 5% of theirs. In narrower gaps those were 1.3%, 7% and 27%, the last mostly in a few cases. Cross-sections typically moved under twofold, but at worst by over 10⁵ (in Ge). By the later, fuller set of those repeats, about one in nine distances between the minima, and one in seven Huang–Rhys factors, moved by 10% or more. Searching 26 crossings in all coordinates changed their barriers by about 20% of their mean, and lowered 5 by over 0.1 eV. In a small cell, VASP's HSE06 repeated 172 sums of the two relaxation energies to 0.3% of their mean in the wider gaps, and to 0.5% in the narrower. In one more it ended in another electronic state, and was 55% higher. A barrier that rests on an extended curve is rough. Searching 61 defects again, with three times the random moves, found a lower state at 7 of their 183 stable charges (4%).", "definitions": "Q is the mass-weighted distance along the straight line from the higher charge's minimum (x = 0) to the lower's (x = 1). A charge's relaxation energy is its energy at the other's structure above its own minimum. Its phonon energy is from the cell's curvature along Q about that minimum, and its Huang–Rhys factor counts the phonons in its relaxation. A barrier on the curves is the least classical energy at which the two states meet, with the carrier at its band's edge. Tunnelling or a crossing off the line can make a real activation energy far lower, and a repulsive centre's field adds to it. Marcus's is (released − λ)²/4λ, for the mean relaxation energy λ, where the two are within twofold. A capture is inverted if it releases more than the final charge's relaxation energy. Light's energies are vertical ones, between the level and that band's edge. They're given where they lie in the gap and both charges keep the carrier on the defect, and don't show that it glows. A width is at half height, for a Gaussian. It takes one vibration along the line for all those in the cell, and so is narrower than they would give wherever soft and stiff ones both take part. A cross-section is for direct capture by many phonons alone, into one final structure, and is the coefficient over √(3kT/m), with the density-of-states mass. It leaves out capture through excited or hydrogen-like states, other vibrations, Auger capture and light, so a real one can be far larger. The carrier is taken to be in its band, though many oxides trap holes by themselves. A host's atom between the sites, with an empty site beside it, has sometimes just swung aside by about 1 Å, with its bonds whole. A small v is a vacancy.", "notes_with_values_in_HSE06_unless_they_name_another_method": ["Some of these results are doubtful; see the notes after them."], "band_gap_eV": {"HSE06": 2.26, "DD-r²SCAN": 2.35, "HISS": 2.54, "r²SCAN": 1.85}, "level_above_valence_band_eV": {"HSE06": 0.08, "DD-r²SCAN": 0.14, "HISS": 0.4, "r²SCAN": -0.16}, "distance_between_the_minima_u½Å": {"HSE06": 7.43, "DD-r²SCAN": 7.21, "HISS": 6.56, "r²SCAN": 6.56}, "longest_move_of_an_atom_Å": {"HSE06": 0.59, "DD-r²SCAN": 0.57, "HISS": 0.51, "r²SCAN": 0.51}, "part_of_each_relaxation_energy_from_ions_beyond_the_cell_eV": 0.02, "states": [{"charge": 2, "net_spin_μB": 1, "structure_in_HSE06": "A 4-fold site of P is empty.", "relaxation_is_a_rough_one_from_an_extended_curve_in": "HSE06, DD-r²SCAN and r²SCAN", "relaxation_energy_eV": {"HSE06": 0.7, "DD-r²SCAN": 0.67, "HISS": 0.73, "r²SCAN": 0.57}, "phonon_energy_meV": {"HSE06": 10, "DD-r²SCAN": 10, "HISS": 11, "r²SCAN": 10}, "Huang_Rhys_factor": {"HSE06": 66.0, "DD-r²SCAN": 64.0, "HISS": 62.0, "r²SCAN": 53.0}}, {"charge": 1, "net_spin_μB": 0, "structure_in_HSE06": "A 4-fold site of P is empty.", "relaxation_energy_eV": {"HSE06": 0.6, "DD-r²SCAN": 0.55, "HISS": 0.55, "r²SCAN": 0.52}, "phonon_energy_meV": {"HSE06": 12, "DD-r²SCAN": 11, "HISS": 12, "r²SCAN": 11}, "Huang_Rhys_factor": {"HSE06": 50.0, "DD-r²SCAN": 48.0, "HISS": 46.0, "r²SCAN": 45.0}}], "electron_capture": {"reaction": "v_P(+2) + e⁻ → v_P(+1)", "centre": "attractive", "energy_released_eV": {"HSE06": 2.17, "DD-r²SCAN": 2.21, "HISS": 2.14, "r²SCAN": 2.01}, "barrier_on_the_curves_eV": {"HSE06": "not found, as the level stops moving", "DD-r²SCAN": "not found, as the level stops moving", "HISS": "not found, as the level stops moving", "r²SCAN": "not found, as the level stops moving"}, "Marcus's_barrier_eV": {"HSE06": 0.9, "DD-r²SCAN": 1.04, "HISS": 0.88, "r²SCAN": 0.99}, "emitted_light_eV": {"HSE06": 1.58, "DD-r²SCAN": 1.66, "HISS": 1.59, "r²SCAN": 1.49}, "its_width_at_0_K_eV": {"HSE06": 0.16, "DD-r²SCAN": 0.16, "HISS": 0.16, "r²SCAN": 0.16}, "no_cross_section": "The curves give none."}, "hole_capture": {"reaction": "v_P(+1) + h⁺ → v_P(+2)", "centre": "repulsive", "energy_released_eV": {"HSE06": 0.08, "DD-r²SCAN": 0.14, "HISS": 0.4, "r²SCAN": -0.16}, "barrier_on_the_curves_eV": {"HISS": 0.03}, "Marcus's_barrier_eV": {"HSE06": 0.12, "DD-r²SCAN": 0.09, "HISS": 0.02, "r²SCAN": 0.23}, "absorbed_light_that_frees_the_carrier_eV": {"HSE06": 0.68, "DD-r²SCAN": 0.7, "HISS": 0.95, "r²SCAN": 0.36}, "direct_multiphonon_cross_section_at_300_K_cm²": {"HSE06": 1.7e-19, "DD-r²SCAN": 7.4e-19, "HISS": 1.4e-17, "r²SCAN": 1.5e-21}, "its_range_among_the_hybrids_in_decades": 1.9, "in_HSE06": {"coupling_eV_per_u½Å": 0.0028, "coupling_taken_at": "v_P(+2)", "Sommerfeld_factor_at_300_K": 0.043, "coefficient_at_300_K_cm³_per_s": 2.5e-12, "cross_section_cm²": {"150 K": 5.6e-22, "450 K": 1.2e-18}, "its_activation_energy_near_300_K_eV": 0.15}}, "agreement_between_methods": {"the_level_lies": {"in the gap's lower half": "HSE06, DD-r²SCAN and HISS", "outside the gap": "r²SCAN"}, "the_electron's_capture_is": {"inverted": "HSE06, DD-r²SCAN, HISS and r²SCAN"}, "the_hole's_capture_is": {"not inverted": "HSE06, DD-r²SCAN, HISS and r²SCAN"}, "range_of_λ_among_the_hybrids_as_percent_of_its_mean": 6}, "atoms_in_HSE06": {"orbital_that_takes_the_carrier": "By Löwdin's projections at x = 0.4 and one k-point, which can make like atoms differ, it has 21% on Ga1 (mostly p), 20% on Ga3 (mostly p), 13% on Ga2 (mostly p) and 10% on Ga4 (mostly p), and 6% on the half of the atoms that is furthest from the defect.", "bonds_and_near_distances_that_change_most_Å_from_+2_to_+1": ["Ga3–Ga1 4.293 → 3.225", "Ga3–Ga2 4.295 → 3.839", "Ga1–Ga2 4.289 → 3.841", "Ga3–P2 2.313 → 2.436", "P4–Ga1 2.313 → 2.436", "P3–Ga3 2.313 → 2.388", "P1–Ga1 2.314 → 2.388", "Ga3–P6 2.312 → 2.384", "P5–Ga1 2.313 → 2.384"], "shortest_distances_between_a_vacancy's_neighbours_Å": ["Ga–Ga 4.29 → 3.22 (3.86 in the perfect crystal)", "Ga–Ga 4.29 → 3.84 (3.86 in the perfect crystal)", "Ga–Ga 4.30 → 3.84 (3.86 in the perfect crystal)", "Ga–Ga 4.33 → 3.91 (3.86 in the perfect crystal)", "Ga–Ga 4.34 → 3.91 (3.86 in the perfect crystal)", "Ga–Ga 4.33 → 4.32 (3.86 in the perfect crystal)"], "columns": "atom | place at x = 0, in Å from the defect's middle | move to x = 1, in Å | moments at x = 0 and 1, in μB | Bader charges likewise", "nearest_atoms": ["Ga1 | -1.52 1.52 1.51 | 0.23 -0.37 -0.38 | 0.16 0.00 | 0.80 0.64", "Ga2 | 1.52 1.52 -1.52 | -0.04 -0.01 0.01 | 0.15 0.00 | 0.80 0.85", "Ga3 | -1.52 -1.52 -1.52 | 0.23 0.38 0.38 | 0.15 0.00 | 0.80 0.64", "Ga4 | 1.55 -1.54 1.54 | -0.03 0.00 0.00 | 0.12 0.00 | 0.83 0.88", "P1 | -2.73 -0.03 2.73 | 0.03 0.01 -0.06 | 0.02 0.00 | -0.95 -0.95", "P2 | 0.03 -2.73 -2.73 | -0.06 0.12 0.12 | 0.02 0.00 | -0.95 -0.94", "P3 | -2.73 -2.73 0.03 | 0.04 0.06 -0.02 | 0.02 0.00 | -0.95 -0.95", "P4 | 0.03 2.73 2.73 | -0.06 -0.12 -0.12 | 0.02 0.00 | -0.95 -0.94", "P5 | -2.74 2.74 -0.03 | 0.03 -0.06 0.01 | 0.02 0.00 | -0.95 -0.95", "P6 | -2.74 0.03 -2.74 | 0.03 -0.02 0.05 | 0.02 0.00 | -0.95 -0.95"]}, "curves_in_HSE06": {"columns": "x | Q in u½Å | the cell's energy in eV above its own minimum, of v_P(+2) | of v_P(+1). Brackets mark a point that the curve leaves out, as one charge's electrons are changing their state there or before it, and a dash one that wasn't obtained.", "points": ["-1.70 | -12.66 | 2.588 | –", "-1.29 | -9.60 | 1.420 | (2.529)", "-0.90 | -6.67 | 0.637 | 1.740", "-0.45 | -3.31 | 0.145 | 1.069", "0.00 | 0.00 | 0.000 | 0.573", "0.20 | 1.49 | 0.027 | 0.392", "0.40 | 2.97 | 0.111 | 0.237", "0.60 | 4.46 | 0.252 | 0.114", "0.80 | 5.94 | 0.445 | 0.031", "1.00 | 7.43 | (0.477) | 0.000", "1.43 | 10.63 | (0.685) | 0.213", "1.69 | 12.56 | (1.152) | 0.683", "1.91 | 14.18 | (1.973) | 1.505", "2.09 | 15.51 | (3.194) | 2.724"]}, "host_crystal": {"primitive_cell_Å": ["2.7260 -2.7260 0.0000", "-2.7260 0.0000 -2.7260", "2.7260 2.7260 0.0000"], "supercell_matrix": [[-3, -6, -3], [-3, 0, 3], [-3, 0, -3]], "nearest_image_Å": 16.4, "means_over_directions_in_r²SCAN": {"optical_permittivity": 9.38, "static_permittivity": 11.4, "mean_longitudinal_optical_phonon_meV": 49}, "masses_of_one_band_and_valley_in_HSE06": {"electron": {"density_of_states": 0.38, "harmonic_mean": 0.3}, "hole": {"density_of_states": 0.66, "harmonic_mean": 0.23}}}, "notes_on_the_results": {"notes_with_values_in_HSE06_unless_they_name_another_method": ["v_P(+2) is never the lowest charge (a negative U), by at least 0.09 eV: +3 and +1 are equal at 0.17 eV from the valence band's edge.", "When the lowest v_P(+1) was given a hole, a carrier stayed spread over the cell as it relaxed.", "In HSE06, DD-r²SCAN, HISS and r²SCAN the level stops moving along the line before it reaches the conduction band. An excited state, which an extended curve may follow, or other motions could still take it there, so this doesn't show that electrons are captured slowly.", "In r²SCAN the level lies outside the gap, so one of the two charges would give up its carrier to a band.", "In this host bonds that should be equal can come out slightly unequal. "]}, "run_times": ["HSE06 relaxation and search for lower electronic states in our DFT code, 4 runs (215 atoms): 23 to 32 s each on one H100.", "HSE06 in our DFT code: both charges' relaxations, the points of both curves, and the searches for lower electronic states (215 atoms): 208 s on one H100.", "HSE06 relaxation of the perfect supercell, and band edges in the primitive cell, in our DFT code (216 atoms): 12 s on one H100.", "HSE06 electron–phonon couplings with the band edges in our DFT code (215 atoms): 165 s on one H100.", "DD-r²SCAN in our DFT code: both charges' relaxations, the points of both curves, and the searches for lower electronic states (215 atoms): 305 s on one H100.", "DD-r²SCAN relaxation of the perfect supercell, and band edges in the primitive cell, in our DFT code (216 atoms): 23 s on one H200.", "HISS in our DFT code: both charges' relaxations, the points of both curves, and the searches for lower electronic states (215 atoms): 227 s on one H100.", "HISS relaxation of the perfect supercell, and band edges in the primitive cell, in our DFT code (216 atoms): 26 s on one H100.", "r²SCAN in our DFT code: both charges' relaxations, the points of both curves, and the searches for lower electronic states (215 atoms): 1,964 s on 32 vCPUs (AMD EPYC 9755).", "r²SCAN relaxation of the perfect supercell, and band edges in the primitive cell, in our DFT code (216 atoms): 112 s on 32 vCPUs (Intel Xeon)."]}